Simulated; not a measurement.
{"formula": "RhCuZnGa", "space_group": "Pmmm", "property": "orbital make-up of the electronic states", "method": {"name": "r²SCAN, with Löwdin's projections of the states", "program": "our DFT code", "known_error": "In our tests on 61 crystals, our DFT code and VASP agreed within 0.05 eV on a centre and 1 point on a share nine times in ten, but another choice of orbitals often changes a share by 10 to 60% of itself, and typically moves a centre by 0.1 eV, or by 0.3 for an early metal's d and 0.7 for a metal's p."}, "notes": ["Our DFT code projects the states on free atoms' orbitals, made orthogonal by Löwdin's method, and our own script averages over energy, so counts and shares are approximate.", "A shell's centre is the mean energy of the middle 80% of its filled states, over all its element's atoms, and its marks are the means around their 10% and 90% points. Its count includes its share of the bonds, so a formally empty shell has one too.", "In our tests against measurement (in arXiv:1505.05245 and arXiv:2007.11150), r²SCAN put the d states of Zn and Cd 1.6 to 3.2 eV too high.", "Energies are from the Fermi level, and states are counted down to −12 eV, or −17 for Zn 3d, Ga 4s and Ga 4p. A shell may have gaps between its marks, so its centre is a mean and needn't be a level. Weight in a distant band can pull a mark far out, and the centre too.", "Densities of states are of both spins, and are converged to about 5%, except beside narrow peaks and in dips. Those at the Fermi level are averaged over about 0.1 eV, so beside a steep edge they take in its tail.", "The rest of the states lies in shells that aren't named, such as most elements' outer s, or in no orbital, as between the atoms. Most metals' empty p shells aren't projected on, so their neighbours' counts and shares take in part of that weight."], "values": {"filled_shells": {"Rh 4d": {"electrons_per_atom": 8.6, "centre_eV": -2.86, "lower_mark_eV": -5.4, "upper_mark_eV": -1.1}, "Cu 3d": {"electrons_per_atom": 9.7, "centre_eV": -3.56, "lower_mark_eV": -4.8, "upper_mark_eV": -2.5}, "Zn 3d": {"electrons_per_atom": 10.0, "centre_eV": -7.83, "lower_mark_eV": -8.1, "upper_mark_eV": -7.1}, "Ga 4s": {"electrons_per_atom": 1.3, "centre_eV": -7.69, "lower_mark_eV": -10.1, "upper_mark_eV": -2.8}, "Ga 4p": {"electrons_per_atom": 2.6, "centre_eV": -4.45, "lower_mark_eV": -8.1, "upper_mark_eV": -0.9}}, "states_at_the_fermi_level_per_eV_per_atom": 0.51, "mean_states_per_eV_per_atom_in_ranges_from_the_fermi_level": {"−1.5 to 0 eV": 0.38, "−0.3 to 0 eV": 0.46, "0 to 0.3 eV": 0.45, "0 to 1.5 eV": 0.32}, "shares_at_the_fermi_level_percent": {"Rh 4d": 41, "Ga 4p": 27, "Cu 3d": 9, "Ga 4s": 3, "Zn 3d": 1, "the rest": 19}, "states_at_the_fermi_level_per_eV_per_atom_of_its_element": {"Rh 4d": 0.83, "Cu 3d": 0.18, "Zn 3d": 0.02, "Ga 4s": 0.063, "Ga 4p": 0.55}}, "structure": {"cell": {"a": 3.43, "b": 3.869, "c": 3.959}, "sites": [["Rh", "1a", 0, 0, 0], ["Cu", "1g", 0, 0.5, 0.5], ["Zn", "1d", 0.5, 0, 0.5], ["Ga", "1f", 0.5, 0.5, 0]], "relaxed_in": "r²SCAN", "starting_structure": "a calculated one from the Alexandria database"}, "ground_state": {"method": "r²SCAN", "program": "our DFT code", "energy_above_hull_meV_per_atom": 62, "magnetic_order": "none"}, "notes_on_the_results": {"notes": ["Within 1.5 eV of the Fermi level the density of states, per eV and atom and averaged over about 0.1 eV, is highest (0.55) at the lower end of that range. Within 1.5 eV of the Fermi level it is lowest (0.23) at the upper end of that range."]}, "run_times": {"this_property": ["Our DFT code, r²SCAN single point with density of states (4 atoms, 810 k-points, 5,491-point k-mesh for the density of states): 37 s on 4 vCPUs (AMD EPYC)."]}}